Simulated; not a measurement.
{"formula": "Li2TiVO4", "space_group": "P2/m", "property": "magnetic ground state among collinear orders", "method": {"name": "r²SCAN+U (U = 1.4 eV on Ti and 1 eV on V)", "program": "dft", "known_error": "On oxides and halides with a U in our tests, it told rightly whether a magnet has a net moment or is an antiferromagnet in 158 of 184, missed measured ordered moments by 0.3 μB on average, and gave an order to 10 of 11 that really have none. Its competing phases and elements may have used any of our builds. Put on one zero, their energies agreed within 0.13 meV per atom in nine of ten, but about one magnetic run in fifty ended in another state."}, "notes": ["The moments are spins alone, and a site's is that within a sphere whose radius is about 0.4 of its atom's shortest bond.", "In our tests on oxides, the gap in r²SCAN with a U missed measured ones by 0.5 eV on average, and was about as often too wide as too narrow."], "caution": "Some of these results are doubtful; see the notes after them.", "structure": {"cell": {"a": 5.055, "b": 2.95, "c": 5.135, "beta": 108.31}, "sites": [["Li", "1a", 0, 0, 0], ["Li", "1e", 0.5, 0.5, 0], ["Ti", "1f", 0, 0.5, 0.5], ["V", "1g", 0.5, 0, 0.5], ["O", "2m", 0.2287, 0, 0.7301], ["O", "2n", 0.2417, 0.5, 0.2636]], "relaxed_in": "r²SCAN+U (U = 1.4 eV on Ti and 1 eV on V)", "starting_structure": "a calculated one from the Materials Project"}, "values": {"magnetic_order": "antiferromagnetic", "kind_of_order_is_decided_in_this_method": false, "net_moment_μB_per_formula_unit": 0.0, "site_moments_μB": {"V": [1.93, -1.93]}, "list_of_orders": [{"order": "spins opposed in all of the V–V pairs at 2.92 Å, none at 5.14 Å and all at 5.16 Å", "energy_meV_per_magnetic_atom": -11.1}, {"order": "spins opposed in none of the V–V pairs at 2.92 Å, all at 5.14 Å and half at 5.16 Å", "energy_meV_per_magnetic_atom": -10.8}, {"order": "spins opposed in none of the V–V pairs at 2.92 Å, all at 5.14 Å and all at 5.16 Å", "energy_meV_per_magnetic_atom": -10.7}, {"order": "the ground state's order (spins opposed in all of the V–V pairs at 2.92 Å, none at 5.14 Å and none at 5.16 Å)", "energy_meV_per_magnetic_atom": -10.2}, {"order": "parallel spins", "energy_meV_per_magnetic_atom": 0}]}, "ground_state": {"method": "r²SCAN+U", "program": "dft", "energy_above_hull_meV_per_atom": 18}, "notes_on_the_results": {"notes": ["By their coarse meshes of k-points, the list's energies can be several meV off.", "Another structure of this formula, one from the Materials Project in space group P-1, lies 16 meV per atom below the crystal.", "The magnetic order is undecided, since the lowest states are too close to rank with confidence. One of them has a net moment of 0.4 μB per formula unit, and the values are for another. Spins are opposed in all of the V–V pairs at 2.95 Å. The spins form alternating (010) layers, 2.9 Å apart.", "This is the lowest state found from 14 collinear starts. The list's distances and energies, per V, are from rougher runs with fewer k-points, on the structure relaxed from parallel spins. With the two compared states relaxed and with the full k-points, this state lies 58 meV per V below parallel spins. The order that is lowest in the list ends 0.7 meV per V above this one. The list leaves out further states, from −9.7 up.", "This order ends lower than in the list, after a relaxation that strains the crystal by up to 2.0% and shifts atoms by up to 0.05 Å.", "The electrons with a U may settle in several states, and this is the lowest that a search found in this cell."]}}